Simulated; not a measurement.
{"formula": "HfFeCoSi2", "space_group": "I-4m2", "property": "Mössbauer parameters", "of": {"nucleus": "57Fe"}, "method": {"name": "r²SCAN", "program": "dft", "known_error": "In our tests its isomer shifts missed 37 measured ones by 0.07 mm/s on average, and its splittings were typically a quarter off, but far more in FeSi, FeP and FeSe and where d orbitals are nearly degenerate."}, "notes": ["The parameters are for atoms at rest. Velocities are for the γ ray of 14.41 keV. The splitting has the sign of eQVzz, for the excited level's tabulated quadrupole moment Q of +160 mb (Stone, IAEA, INDC(NDS)-0833, 2021).", "The isomer shift is against α-iron, at room temperature, from the density at the nucleus by a straight line that is fitted to the measured shifts of 37 sites.", "Spin–orbit coupling is left out, which can move the gradients at and beside Hf. In our tests it moved some heavy elements' by next to nothing, and Bi's in Bi₂Se₃ by over half.", "The remaining notes are on the crystal's structure and ground state.", "r²SCAN puts the magnetic metals Cr, Fe and Co too low in energy beside many of their compounds, so one that has been made can seem unstable, most of all where that element is among its competing phases."], "structure": {"cell": {"a": 3.766, "c": 9.316}, "sites": [["Hf", "2a", 0, 0, 0], ["Fe", "2c", 0, 0.5, 0.25], ["Co", "2d", 0, 0.5, 0.75], ["Si", "4e", 0, 0, 0.374]], "relaxed_in": "r²SCAN", "starting_structure": "a calculated one from the Alexandria database"}, "values": {"sites": {"Fe": {"isomer_shift_mm_per_s": 0.07, "quadrupole_splitting_mm_per_s": 0.11, "Vzz_1e21_V_per_m2": 0.68, "asymmetry": 0, "Vzz_axis": "along c"}}}, "ground_state": {"method": "r²SCAN", "program": "dft", "energy_above_hull_meV_per_atom": 35, "magnetic_order": "none"}, "notes_on_the_results": {"notes": ["By Löwdin's projections, Fe's d orbitals hold 7.15 electrons, and dxy + dx²−y² − (dxz + dyz)/2 − dz² is −0.05, with z along the axis of Vzz. These counts move charge from anions to cations, so they compare only between sites with like neighbours, and to about 0.03 electron. A positive imbalance makes Vzz more positive, but uneven p orbitals, which aren't counted, often outweigh it."]}, "run_times": {"this_property": ["r²SCAN single point with electric field gradients, 2 runs (5 atoms): 37 s (3,087 k-points) and 66 s (6,561 k-points) on 4 vCPUs (AMD EPYC).", "r²SCAN single point (5 atoms, 1,600 k-points): 30 s on 4 vCPUs (AMD EPYC).", "Together these used 8.9 vCPU-minutes."]}}